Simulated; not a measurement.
{"material": "amorphous Al₀.₈Si₀.₂O₁.₁₆N₀.₂₉ on GaN", "family": "amorphous insulators on GaN and silicon carbide", "design": {"channel": "GaN", "host": "Al", "guest": "Si", "share": 0.2, "nitrogen": 0.2}, "what": "one cell of amorphous Al₀.₈Si₀.₂O₁.₁₆N₀.₂₉", "formula": "Al41N15O59Si10", "method": "Quenched from the melt with the learned potential PET-MAD, which also gave the vibrations, and relaxed with its cell in r²SCAN (our DFT code). The gap with vibrations is from one snapshot, so its difference from the gap at rest is noisy. A gap is at Γ. It passes over one filled level for every 20 anions, and up to as many empty ones that are spread over fewer than ten atoms. The optical permittivity is from r²SCAN in VASP.", "check_against_measurements": {"summary": "Barriers for holes were compared with 18 photoemission values from three groups, mostly of simple oxides on GaN. A change of insulator within one group's values was 0.63 eV off, against 1.03 eV for predicting no change, but among the metal oxides alone it was hardly better than predicting no change. Barriers for electrons failed the same check (1.6 eV off, no better than no change), and oxynitrides, the interface's own dipole and the other properties are unchecked.", "properties": {"barrier for holes": {"bar": "missed, with an error in a change of 0.63 eV, where 0.5 was allowed and predicting no change gives 1.03", "least_change_taken_as_resolved": "0.65 eV"}}, "failed": {"barrier for electrons": "an error in a change of 1.63 eV, against a bar of 0.50 and 1.60 for predicting no change"}}, "known_limit": "Against 12 measured cases on GaN and SiC, ten of this method's conduction edges were within about 0.8 eV, as often high as low. MgO's was about 3 eV too low, and that of an oxide of Al and Ti 1.5 eV too high. So a change in the barrier for electrons between insulators was no better than predicting none.", "caveats": ["By our own rule, a cell is partly crystallised if its cations' strongest Bragg peak is over half a perfect crystal's. Glassy ones have 0.15 to 0.4 of it, and some lie between.", "The hybrid's gaps of these glasses can miss those of real films by about 2 eV either way. Silica's is 9.9 eV against a measured 8.9 (Afanas'ev and Stesmans, 2000), and MgO's barriers on GaN are 2.3 eV for holes and 0.1 for electrons, against a measured 1.2 and 2.8 (Supardan and colleagues, 2019)."], "quench_ps": 13.8, "partly_crystallised": false, "gap_ev": {"r2scan": 3.345, "hse06": 4.268, "dielectric_dependent_pbe0": 6.024, "dielectric_dependent_pbe0_with_vibrations": 5.744}, "cations": {"Al": {"anions_around": 4.195, "median_bond_angstrom": 1.824}, "Si": {"anions_around": 4.0, "median_bond_angstrom": 1.656}}, "largest_force_left_ev_angstrom": 0.03, "structure_from_learned_potential": {"lattice_angstrom": [[11.682, 0.0, 0.0], [0.0, 11.682, 0.0], [0.0, 0.0, 11.682]], "sites_fractional": [["Al", 0.4296, 0.1358, 0.4057], ["N", 0.1834, 0.2561, 0.7156], ["O", 0.9045, 0.156, 0.2856], ["O", 0.5575, 0.8731, 0.1119], ["Al", 0.4227, 0.3186, 0.0769], ["Al", 0.9962, 0.9569, 0.007], ["O", 0.208, 0.5199, 0.7599], ["Si", 0.1572, 0.2411, 0.8582], ["Al", 0.4254, 0.2781, 0.6381], ["Al", 0.1008, 0.9403, 0.224], ["Al", 0.3899, 0.1169, 0.1862], ["O", 0.5026, 0.2184, 0.1616], ["O", 0.672, 0.9518, 0.7198], ["O", 0.1266, 0.1428, 0.5051], ["O", 0.8959, 0.3111, 0.4326], ["Al", 0.8933, 0.2084, 0.9234], ["Al", 0.7971, 0.4694, 0.9238], ["O", 0.0268, 0.1994, 0.871], ["Al", 0.2468, 0.7538, 0.2985], ["Al", 0.1573, 0.7899, 0.9226], ["N", 0.2798, 0.7503, 0.8254], ["Al", 0.2149, 0.0716, 0.4118], ["O", 0.9669, 0.1995, 0.6468], ["O", 0.9555, 0.7654, 0.5054], ["O", 0.3014, 0.2191, 0.094], ["O", 0.1784, 0.8279, 0.6171], ["O", 0.1023, 0.3238, 0.2559], ["Si", 0.7968, 0.7182, 0.2314], ["O", 0.4847, 0.2522, 0.4874], ["O", 0.1419, 0.7967, 0.1839], ["Si", 0.5381, 0.4347, 0.8411], ["O", 0.7847, 0.6403, 0.6107], ["O", 0.7315, 0.4985, 0.0626], ["Al", 0.6462, 0.8021, 0.011], ["O", 0.5696, 0.6695, 0.4763], ["O", 0.1568, 0.0603, 0.1603], ["O", 0.3298, 0.5483, 0.9868], ["O", 0.8889, 0.4415, 0.6644], ["O", 0.7542, 0.8402, 0.2866], ["Al", 0.4192, 0.6584, 0.4873], ["Al", 0.2055, 0.3995, 0.6636], ["O", 0.8699, 0.4118, 0.2317], ["N", 0.1283, 0.6328, 0.0077], ["Si", 0.841, 0.7622, 0.5914], ["Al", 0.6685, 0.7665, 0.4087], ["Al", 0.7919, 0.5367, 0.7166], ["Si", 0.419, 0.0107, 0.6009], ["Al", 0.3905, 0.5195, 0.256], ["Al", 0.639, 0.1786, 0.2174], ["Al", 0.6178, 0.5936, 0.0922], ["O", 0.5467, 0.0063, 0.5387], ["O", 0.1299, 0.7076, 0.3953], ["O", 0.3464, 0.3951, 0.1928], ["O", 0.4042, 0.1306, 0.6651], ["O", 0.5559, 0.6787, 0.9825], ["O", 0.5599, 0.8551, 0.3522], ["Al", 0.3568, 0.5406, 0.7042], ["O", 0.8505, 0.5966, 0.8536], ["N", 0.8633, 0.3454, 0.9919], ["Al", 0.2377, 0.2795, 0.2227], ["Al", 0.4049, 0.8765, 0.1089], ["O", 0.6657, 0.4334, 0.3951], ["N", 0.3516, 0.4131, 0.6175], ["O", 0.5079, 0.3865, 0.9711], ["O", 0.8791, 0.0177, 0.7752], ["Al", 0.6237, 0.3038, 0.4638], ["Al", 0.5865, 0.5595, 0.3647], ["O", 0.1747, 0.3635, 0.9257], ["Al", 0.1947, 0.5095, 0.9146], ["Al", 0.6858, 0.9815, 0.5754], ["N", 0.6904, 0.4466, 0.8108], ["N", 0.7323, 0.6301, 0.3295], ["O", 0.092, 0.3663, 0.5569], ["O", 0.6796, 0.2002, 0.3692], ["Si", 0.2942, 0.792, 0.6883], ["O", 0.5338, 0.5568, 0.2106], ["Al", 0.4174, 0.9026, 0.3725], ["O", 0.9338, 0.5278, 0.4308], ["Al", 0.8731, 0.7433, 0.8809], ["Al", 0.6868, 0.3081, 0.7314], ["N", 0.3015, 0.1693, 0.317], ["Si", 0.0962, 0.2255, 0.6082], ["Si", 0.7952, 0.3779, 0.1134], ["O", 0.3519, 0.7594, 0.0357], ["O", 0.7007, 0.2976, 0.1591], ["Al", 0.9659, 0.2973, 0.292], ["O", 0.2887, 0.6246, 0.2276], ["Al", 0.1065, 0.8262, 0.4895], ["Al", 0.9879, 0.6597, 0.3749], ["O", 0.3897, 0.8941, 0.6713], ["Al", 0.8614, 0.0595, 0.1676], ["N", 0.7537, 0.8441, 0.9101], ["Al", 0.8205, 0.1717, 0.4235], ["O", 0.3392, 0.8715, 0.2442], ["O", 0.9009, 0.0836, 0.0163], ["O", 0.127, 0.9401, 0.3798], ["O", 0.7424, 0.8403, 0.5251], ["Al", 0.6289, 0.935, 0.238], ["O", 0.8646, 0.8103, 0.7232], ["O", 0.7238, 0.7098, 0.11], ["Al", 0.0307, 0.7181, 0.1017], ["O", 0.4918, 0.0452, 0.2904], ["O", 0.7916, 0.2078, 0.7846], ["O", 0.5302, 0.3163, 0.7532], ["N", 0.9364, 0.6859, 0.2267], ["Al", 0.409, 0.6614, 0.91], ["O", 0.4317, 0.5341, 0.398], ["O", 0.3517, 0.6721, 0.6219], ["N", 0.348, 0.0103, 0.4718], ["Al", 0.8049, 0.4889, 0.3526], ["O", 0.9618, 0.9424, 0.1626], ["O", 0.3473, 0.7682, 0.4184], ["Al", 0.9498, 0.4128, 0.5364], ["O", 0.2395, 0.1417, 0.9015], ["Si", 0.8581, 0.1251, 0.683], ["O", 0.3713, 0.0153, 0.0713], ["N", 0.8012, 0.0839, 0.5548], ["Al", 0.2326, 0.0661, 0.0262], ["O", 0.1482, 0.9411, 0.9718], ["Si", 0.7808, 0.9178, 0.7913], ["Al", 0.2637, 0.6446, 0.0817], ["N", 0.7116, 0.049, 0.1837], ["O", 0.6984, 0.3053, 0.5875], ["N", 0.4694, 0.555, 0.8054], ["N", 0.9894, 0.8012, 0.9629]]}, "structure_after_r2scan": {"lattice_angstrom": [[11.748, -0.002, 0.212], [-0.002, 11.683, -0.066], [0.212, -0.066, 11.603]], "sites_fractional": [["Al", 0.4287, 0.1366, 0.4044], ["N", 0.1806, 0.2573, 0.713], ["O", 0.9052, 0.1567, 0.2826], ["O", 0.5573, 0.8724, 0.1145], ["Al", 0.4286, 0.3175, 0.0791], ["Al", 0.9999, 0.9562, 0.0062], ["O", 0.2074, 0.5196, 0.7626], ["Si", 0.1544, 0.2405, 0.8573], ["Al", 0.4256, 0.2788, 0.6405], ["Al", 0.1026, 0.9403, 0.2248], ["Al", 0.3941, 0.1156, 0.1833], ["O", 0.5081, 0.216, 0.1579], ["O", 0.6727, 0.956, 0.725], ["O", 0.1246, 0.1439, 0.503], ["O", 0.8974, 0.3118, 0.431], ["Al", 0.8928, 0.2041, 0.921], ["Al", 0.7989, 0.4677, 0.9205], ["O", 0.0261, 0.1932, 0.8664], ["Al", 0.2453, 0.7545, 0.2995], ["Al", 0.1563, 0.7876, 0.9217], ["N", 0.281, 0.7487, 0.8277], ["Al", 0.2166, 0.071, 0.4118], ["O", 0.9633, 0.2042, 0.6438], ["O", 0.9522, 0.7669, 0.5044], ["O", 0.3088, 0.218, 0.0928], ["O", 0.1753, 0.8222, 0.6208], ["O", 0.1046, 0.3231, 0.2529], ["Si", 0.7961, 0.7185, 0.2319], ["O", 0.485, 0.2507, 0.4874], ["O", 0.1434, 0.796, 0.1843], ["Si", 0.5387, 0.4372, 0.8412], ["O", 0.7795, 0.6414, 0.6102], ["O", 0.7346, 0.4975, 0.0635], ["Al", 0.6482, 0.8013, 0.013], ["O", 0.5645, 0.6697, 0.4767], ["O", 0.1609, 0.0604, 0.1627], ["O", 0.3274, 0.5463, 0.9864], ["O", 0.8878, 0.4439, 0.6631], ["O", 0.7507, 0.8401, 0.2881], ["Al", 0.4153, 0.6583, 0.4865], ["Al", 0.2067, 0.4006, 0.6623], ["O", 0.8719, 0.411, 0.2288], ["N", 0.129, 0.6346, 0.0091], ["Si", 0.8355, 0.7633, 0.5905], ["Al", 0.6638, 0.7674, 0.4099], ["Al", 0.7899, 0.5394, 0.7157], ["Si", 0.4164, 0.0123, 0.603], ["Al", 0.391, 0.5208, 0.2555], ["Al", 0.642, 0.1769, 0.216], ["Al", 0.6212, 0.5936, 0.0911], ["O", 0.5461, 0.0048, 0.5442], ["O", 0.1275, 0.7064, 0.3957], ["O", 0.3503, 0.3935, 0.1958], ["O", 0.4018, 0.1325, 0.6691], ["O", 0.5612, 0.6763, 0.982], ["O", 0.5562, 0.855, 0.3553], ["Al", 0.3568, 0.5406, 0.7068], ["O", 0.8484, 0.5988, 0.8523], ["N", 0.8644, 0.3443, 0.9861], ["Al", 0.2411, 0.2778, 0.2239], ["Al", 0.4064, 0.875, 0.1089], ["O", 0.6642, 0.4339, 0.395], ["N", 0.3539, 0.4129, 0.619], ["O", 0.5105, 0.39, 0.9731], ["O", 0.8793, 0.0198, 0.7713], ["Al", 0.623, 0.3044, 0.4633], ["Al", 0.5849, 0.559, 0.3645], ["O", 0.1667, 0.3629, 0.9275], ["Al", 0.1929, 0.5085, 0.9179], ["Al", 0.6838, 0.9826, 0.5785], ["N", 0.69, 0.4478, 0.8109], ["N", 0.7308, 0.6295, 0.3296], ["O", 0.093, 0.3691, 0.5561], ["O", 0.6817, 0.2008, 0.3681], ["Si", 0.2915, 0.7905, 0.6903], ["O", 0.5353, 0.5573, 0.2106], ["Al", 0.4144, 0.9005, 0.3747], ["O", 0.9323, 0.5287, 0.4283], ["Al", 0.8736, 0.7454, 0.8819], ["Al", 0.6869, 0.3085, 0.7301], ["N", 0.3046, 0.1689, 0.3166], ["Si", 0.0941, 0.229, 0.607], ["Si", 0.7981, 0.3775, 0.1113], ["O", 0.3571, 0.7558, 0.0372], ["O", 0.7045, 0.2961, 0.1586], ["Al", 0.9671, 0.2975, 0.2879], ["O", 0.2893, 0.6247, 0.228], ["Al", 0.1054, 0.8244, 0.4934], ["Al", 0.9858, 0.662, 0.3747], ["O", 0.3837, 0.8949, 0.6708], ["Al", 0.8627, 0.0576, 0.1682], ["N", 0.7561, 0.8479, 0.9123], ["Al", 0.8196, 0.1733, 0.423], ["O", 0.3387, 0.8719, 0.2462], ["O", 0.9038, 0.0812, 0.0163], ["O", 0.1297, 0.9376, 0.382], ["O", 0.7379, 0.8397, 0.5267], ["Al", 0.6258, 0.9366, 0.2404], ["O", 0.8626, 0.8121, 0.721], ["O", 0.7265, 0.7099, 0.1094], ["Al", 0.0302, 0.7199, 0.1027], ["O", 0.4937, 0.0447, 0.2879], ["O", 0.7879, 0.2078, 0.7839], ["O", 0.5307, 0.3178, 0.7535], ["N", 0.9353, 0.6872, 0.228], ["Al", 0.4112, 0.6604, 0.9119], ["O", 0.4291, 0.5334, 0.3979], ["O", 0.3497, 0.6709, 0.6235], ["N", 0.348, 0.0124, 0.4738], ["Al", 0.8043, 0.4899, 0.3522], ["O", 0.966, 0.9431, 0.1638], ["O", 0.3428, 0.7672, 0.4199], ["Al", 0.9515, 0.4137, 0.5333], ["O", 0.2365, 0.1434, 0.9017], ["Si", 0.8564, 0.1259, 0.6797], ["O", 0.3737, 0.0127, 0.0683], ["N", 0.801, 0.0829, 0.5529], ["Al", 0.2362, 0.0655, 0.0254], ["O", 0.1514, 0.9398, 0.9724], ["Si", 0.781, 0.9204, 0.7921], ["Al", 0.2616, 0.6454, 0.0827], ["N", 0.7138, 0.0461, 0.1832], ["O", 0.6985, 0.3058, 0.5847], ["N", 0.4706, 0.5556, 0.8033], ["N", 0.9905, 0.801, 0.9617]]}, "run_times": ["r²SCAN and HSE06 on the channel's crystal in our DFT code (4 atoms): 11 s on 16 vCPUs (Intel Xeon).", "melt, quench and vibrations of the glass with PET-MAD, 6 runs (125 atoms): 2,082 to 2,630 s each on 4 vCPUs (AMD EPYC).", "r²SCAN relaxation of the glass in our DFT code, 6 runs (125 atoms): 127 to 784 s each on 16 vCPUs (Intel Xeon).", "levels of the glass in our DFT code, once with HSE06 and twice with dielectric-dependent PBE0, 6 runs (125 atoms): 215 to 430 s each on 16 vCPUs (Intel Xeon).", "melt and quench of the insulator on the channel with PET-MAD, 10 runs (311 atoms): 1,290 to 1,848 s each on 16 vCPUs (AMD EPYC).", "r²SCAN relaxation of the stack in our DFT code, 10 runs (401 atoms): 410 to 2,162 s each on 16 vCPUs (AMD EPYC, Intel Xeon)."]}